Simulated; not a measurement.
{"defect": "a regular Ga atom, as a place where a carrier may trap itself", "place": "0.4 Å into the amorphous InGaZnO₄ from interface 1, amorphous InGaZnO₄ under amorphous Al₂O₃", "stack": "amorphous Al₂O₃ on amorphous InGaZnO₄", "series": ["regular sites of one stack as traps, in a stack of amorphous Al₂O₃ on amorphous InGaZnO₄"], "model": "The clean cell has 270 atoms and is 11.0 × 11.0 Å in the plane. It repeats 14 Å of amorphous InGaZnO₄ and 11 Å of amorphous Al₂O₃, with no vacuum. The periodic stack has 14 Å of amorphous InGaZnO₄ and 11 Å of amorphous Al₂O₃, with two abrupt interfaces and no hydrogen. Both glasses were melted and quenched together, with walls to keep their cations from mixing, on the learned potential NEP89, and then annealed on the learned potential PET-MAD, while a restraint kept the layers from polarising along the normal. This one was chosen from 8 that r²SCAN relaxed, by their energies, gaps, built-in fields and odd coordinations. r²SCAN aged it by keeping whichever of 630 local disturbances lowered it, and relaxed its atoms and its period at a fixed area. The disorder of so small a cell leaves a built-in field of about 0.4 V/nm in the amorphous InGaZnO₄, in r²SCAN. It is one model of many possible local structures.", "method": "Plane-wave PAW DFT in our DFT code, with waves that fade out about a cutoff of 510 eV and end at 561, the one k-point (¼, ¼, ¼) and 0.01 eV of Gaussian smearing. The meta-GGA r²SCAN and the screened hybrid HSE06 each relaxed all the atoms, at a fixed lattice. The learned potential PET-MAD, which knows no charge, relaxed 40 starts near this site and proposed 10 forms. Rough neutral single points, and then the relaxed states' orbitals, suggested which charges could be stable with the Fermi level between about 0.0 and 4.2 eV on HSE06's scale below. No charge past ±4 was tried, nor past ±2 in a cell that differs from the clean one only by an O atom or an added H. r²SCAN relaxed the likeliest forms, and some that were built by rule, with the charge 0 or −1. In each charge that it held, it also relaxed any new form among the lowest two that another learned potential found from those forms and 32 or more distortions. That search had two rounds, whose starts and forms are counted together, repeats included. The second had more and other distortions, and handed up to twice as many forms to r²SCAN. HSE06 relaxed the lowest of them and further starts, with the charge 0 or −1. Each charge's lowest state was then solved again, in every functional, with a free spin and a search for lower electronic states. A charge counts only if it stays at the defect. Its periodic images are removed by this study's own solution of Komsa and Pasquarello's model, with a Gaussian charge and a fitted dipole between layers of calculated permittivity, lined up at the far atoms. As a check, HSE06 relaxed each state again in a cell of twice the area, without that search. A layer's band edges are calculated apart, in the same functional on a k-mesh, and lined up by the potential at its inner atoms. They are the bulk material's, and lack a thin layer's confinement, though a monolayer's are those of the lone sheet. A crystal's have r²SCAN's shift from spin–orbit coupling, which nothing else has, and a glass's lie in the tails of its bands. No energy has vibrations or temperature.", "known_errors": "Against 10 measured levels of dangling bonds at Si and SiC under SiO₂, HSE06 was 0.58 eV off on average (28% of the gap). That failed our check, as it did no better between like cases than predicting no change. On Si its +1/0 levels were on average 0.31 eV too low (28%), and its 0/−1 levels 0.13 eV too high (12%). On SiC those of a C adatom over a second-layer C, which may not be the measured centre, were 2.01 eV too high (62%). Against 46 measured levels of main-group defects in bulk crystals, placed in the middle of such stacks' channels, HSE06 gave a value for 43, and was 0.13 eV off on average (7% of the gap). That missed our marks, but beat predicting no change between like cases. Against 24 measured levels of transition metals placed likewise, HSE06 was 0.18 eV off on average (13% of the gap). That passed our check. Against 9 measured levels in insulators, which are less surely assigned, HSE06 gave a value for 7, and was 0.54 eV off on average (8% of the insulator's calculated gap), mostly too low. That missed our marks, but beat predicting no change between like cases. Against 36 measured valence offsets at insulators, HSE06 was 0.73 eV off on average (36% of their size), mostly too low. That missed our marks, but beat predicting no change between like cases. HSE06's isotropic hyperfine couplings were a median of 22% from 9 measured ones. That missed our marks, but beat predicting no change between like cases. This stack's HSE06 barrier for holes from amorphous InGaZnO₄ into amorphous Al₂O₃, as a mean over its interfaces, is 1.21 eV (127%) under one laboratory's measurement, and has the opposite sign, so which side's band edge is the higher is probably wrong here. A 4×4 k-mesh moved r²SCAN's formation energies of seven defects by up to 0.03 eV (about 1%) in a stack on Si that is 12 Å wide, and a Si vacancy's by 0.18 eV (about 5%) in one of 11 Å. The search for forms had one round unless the method says two, and it can miss a lower one, above all in a glass. After one round, a harder search put some charge over 0.1 eV lower in r²SCAN in 18 of 70 random defects, by 0.55 eV on average (19% of those formation energies) and up to 1.3. After two, a third round did so in 8 of 50 others, by 0.47 eV on average (23% of those formation energies) and up to 1.0. A state with fewer than two unpaired electrons had our DFT code's light search for lower electronic states, and its standard one lowered none of 180 such states. In 139 defects, VASP's r²SCAN levels on the same structures differed by 0.02 eV on average (0.8% of the first layer's HSE06 gap).", "notes": ["The clean stack has this site as it stands, so the formation energies are only those of charging or reshaping it.", "None of the other charges that were tried gave HSE06 a deep level in that range. This cell can't show a shallow level.", "In HSE06 the valence band of amorphous Al₂O₃ reaches into the gap of amorphous InGaZnO₄, to 0.39 eV, so a level or a Fermi level under that lies in that band."], "conventions": "Edges, levels and orbitals count from each functional's own valence edge of amorphous InGaZnO₄, where that layer comes nearest to the defect. A formation energy has the Fermi level there. Atoms keep their numbers in the clean stack. The near atoms' places count from the defect's centre, with z across the layers. Each is at its periodic image nearest that, so a bond may cross the cell's edge. An IAO charge is an atom's charge in our DFT code's intrinsic atomic orbitals.", "the_site_in_the_clean_stack_in_HSE06": {"atoms": [{"atom": "Ga14", "bonds_angstrom": ["O 1.830", "O 1.833", "O 1.923", "O 1.977"], "bond_angles_degrees": [92.0, 95.0, 99.5, 119.8, 120.8, 128.1], "iao_charge": 1.07}]}, "band_edges_eV": {"HSE06": {"amorphous InGaZnO₄": {"valence": 0.0, "conduction": 2.62}, "amorphous Al₂O₃": {"valence": 0.39, "conduction": 5.83}}, "HISS": {"amorphous InGaZnO₄": {"valence": 0.0, "conduction": 3.55}, "amorphous Al₂O₃": {"valence": 0.33, "conduction": 6.83}}, "TASK": {"amorphous InGaZnO₄": {"valence": 0.0, "conduction": 2.47}, "amorphous Al₂O₃": {"valence": 0.29, "conduction": 6.41}}, "r²SCAN": {"amorphous InGaZnO₄": {"valence": 0.0, "conduction": 1.51}, "amorphous Al₂O₃": {"valence": 0.36, "conduction": 4.74}}}, "lowest held charges as the Fermi level rises through the gap of amorphous InGaZnO₄": {"HSE06": ["0"], "HISS": ["0"], "TASK": ["0"], "r²SCAN": ["0"]}, "charge_states": [{"charge": "0", "formation_energy_eV": {"HSE06": 0.0, "HISS": 0.0, "r²SCAN": 0.0}, "in_HSE06": {"net_spin_moment_mu_B": 0, "atoms": [{"atom": "Ga14", "bonds_angstrom": {"O264": 1.83, "O84": 1.834, "O260": 1.923, "O138": 1.978}, "bond_angles_degrees": [92.0, 95.0, 99.5, 119.7, 120.8, 128.1], "iao_charge": 1.07, "iao_charge_in_the_clean_stack": 1.07}], "largest_move_of_a_host_atom_angstrom": {"within 5 Å": 0.01, "beyond": 0.0}, "included_correction_for_periodic_images_eV": 0.0, "near_atoms_angstrom": {"Ga14": [0.0, 0.0, 0.0], "O264": [-0.44, 1.75, 0.31], "O84": [1.61, -0.68, -0.55], "O260": [-0.94, -0.83, 1.46], "O138": [-0.79, 0.05, -1.81], "Zn44": [-1.69, 1.9, -1.35], "Zn59": [0.86, -2.16, -1.79], "O115": [1.51, -0.19, 2.61], "Ga3": [-2.46, -0.91, -1.78], "Al157": [-0.17, -0.22, 3.17], "Al178": [-0.5, 2.49, 1.91], "Ga7": [3.11, 0.5, -0.65], "O62": [0.79, -2.86, 1.28], "O266": [-1.24, -2.5, -1.73], "O225": [2.8, 1.5, 0.84], "O262": [-1.15, 1.31, 3.03], "Al180": [-3.04, -0.93, 1.57]}}, "change of HSE06's formation energy in a cell of twice the area, eV": 0.0}], "charges_tried_and_not_held": {"HSE06": {"−1": "an electron lay in the stack's own empty states, wholly or in part"}, "r²SCAN": {"−1": "an electron lay in the stack's own empty states, wholly or in part"}}, "run_times": ["r²SCAN relaxation in our DFT code (270 atoms): 71 s on 16 vCPUs (AMD EPYC).", "search of the defect's forms with the learned potential PET-MAD, 2 runs (270 atoms): 184 to 213 s each on 16 vCPUs (AMD EPYC).", "r²SCAN single point with a search for lower states in our DFT code (270 atoms): 135 s on 16 vCPUs (AMD EPYC).", "r²SCAN rough single points on the proposed forms in our DFT code, 2 runs (270 atoms): 44 to 155 s each on 16 vCPUs (AMD EPYC 9755).", "r²SCAN relaxation in our DFT code, 4 runs (270 atoms): 9 to 16 s each on one H100.", "relaxations with a learned potential, and not DFT, 2 runs (270 atoms): 9 to 15 s each on one shared H100.", "r²SCAN single point with a search for lower states in our DFT code (270 atoms): 13 s on one H100.", "HSE06 relaxation in our DFT code (270 atoms): 19 s on one H200.", "HSE06 single point with a search for lower states in our DFT code (270 atoms): 35 s on one H200.", "HSE06 relaxation in our DFT code, 3 runs (270 to 540 atoms): 16 to 40 s each on one H100.", "HSE06 single point with a search for lower states in our DFT code (270 atoms): 38 s on one H100.", "HISS single point with a search for lower states in our DFT code, 2 runs (270 atoms): 63 to 64 s each on one H100.", "TASK single point with a search for lower states in our DFT code (270 atoms): 20 s on one H100.", "TASK single point with a search for lower states in our DFT code (270 atoms): 129 s on 16 vCPUs (AMD EPYC).", "HSE06 relaxation in our DFT code (540 atoms): 555 s on 60 vCPUs (Intel Xeon)."]}